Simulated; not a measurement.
{"formula": "Cs2NaCoF6", "space_group": "C2/m", "property": "relaxed structure and formation energy", "method": {"name": "r²SCAN+U (U = 2.3 eV on Co)", "program": "dft", "known_error": "On oxides and halides with a U in our tests, it missed measured formation enthalpies by 0.03 eV per atom and volumes by 1% on average. Its competing phases and elements may have used any of our builds. Put on one zero, their energies agreed within 0.13 meV per atom in nine of ten, but about one magnetic run in fifty ended in another state."}, "notes": ["A learned potential took the relaxation's first steps, and DFT finished it. No distortion of lower symmetry was looked for, except any that an order of spins or orbitals brings, so the crystal may be unstable against one.", "The hull is built from a list of measured and predicted phases of these elements, in the same method. Most of those were relaxed by a learned potential and then loosely by DFT, which in a few left the potential's cell as it was.", "The energies of the metals with a U, and of O₂, F₂ and Cl₂, each have a shift that is fitted to measured formation enthalpies.", "In our tests on fluorides of Cr and Co, the method favoured the metal's higher valence by about 0.2 eV per metal atom, which bears on the energy above the hull.", "A label such as Cs1 counts that element's sites, in the structure's order.", "The formation energy is relative to bcc Cs, bcc Na, Co's fitted energy and F₂'s fitted energy.", "Our list of phases has no other structure of this formula, so none was compared.", "In our tests on five chlorides and bromides, the gap in r²SCAN with a U was up to 1.5 eV too narrow. We have tested no fluoride, whose gap may be several eV too narrow.", "r²SCAN+U can choose the wrong magnetic order, or give one to a crystal that really has none.", "With a U, an order of the d orbitals can distort a crystal far more than it really does."], "caution": "Some of these results are doubtful; see the notes after them.", "values": {"formation_energy_eV_per_atom": -2.764, "energy_above_hull_meV_per_atom": 0, "band_gap_eV": 2.42, "gap_is_direct": false, "least_direct_gap_eV": 2.46, "density_g_per_cm3": 4.52, "volume_Å3_per_atom": 16.96, "magnetic_order": "ferromagnetic", "kind_of_order_is_decided_in_this_method": false, "net_moment_μB_per_formula_unit": 4.0, "dimensions_of_bonding": 3, "is_polar": false, "nearest_neighbours_Å": {"Co–F": 1.91, "Na–F": 2.25, "Cs–F": 3.1}, "neighbours": {"Cs1": "12 F at 3.10 to 3.20 Å [CsF₁₂ anticuboctahedron]", "Cs2": "12 F at 3.11 to 3.30 Å [CsF₁₂ cuboctahedron]", "Na": "6 F at 2.25 to 2.35 Å [NaF₆ octahedron, angles 70 to 101°]", "Co1 and Co2": "6 F at 1.91 to 1.96 Å [CoF₆ octahedron]", "F1, F2, F3 and F4": "1 Co at 1.91 to 1.96 Å, 1 Na at 2.25 to 2.35 Å and 4 Cs at 3.10 to 3.30 Å"}, "shortest_distances_of_other_pairs_Å": {"Na–Co": 2.9, "Cs–Na": 3.65, "Cs–Co": 3.77}, "lowest_mixture_of_other_formulas": [{"formula": "Cs2CoF5", "space_group": "P4/mmm", "share_of_atoms": 0.8, "formation_energy_eV_per_atom": -2.677, "structure_is_by_analogy": true}, {"formula": "NaF", "space_group": "Fm-3m", "share_of_atoms": 0.2, "formation_energy_eV_per_atom": -2.962, "structure_is_from": "the Materials Project"}], "energy_above_that_mixture_meV_per_atom": -30}, "structure": {"cell": {"a": 10.819, "b": 6.239, "c": 10.679, "beta": 109.71}, "sites": [["Cs", "4i", 0.1302, 0, 0.3828], ["Cs", "4i", 0.2811, 0, 0.848], ["Na", "4i", 0.4056, 0, 0.2111], ["Co", "2a", 0, 0, 0], ["Co", "2d", 0, 0.5, 0.5], ["F", "4i", 0.1864, 0, 0.1093], ["F", "4i", 0.3947, 0, 0.6166], ["F", "8j", 0.0361, 0.2223, 0.8929], ["F", "8j", 0.1066, 0.2843, 0.6132]], "relaxed_in": "r²SCAN+U (U = 2.3 eV on Co)", "before_relaxation": {"source": "a calculated one from the Materials Project", "space_group": "R-3m", "cell": {"a": 6.278, "c": 30.529}, "sites": [["Cs", "6c", 0, 0, 0.1278], ["Cs", "6c", 0, 0, 0.2835], ["Na", "6c", 0, 0, 0.4044], ["Co", "3a", 0, 0, 0], ["Co", "3b", 0, 0, 0.5], ["F", "18h", 0.139, 0.861, 0.4631], ["F", "18h", 0.1433, 0.8567, 0.0352]]}}, "notes_on_the_results": {"notes": ["Another state ties with parallel spins, which are shown by convention.", "The lowest orders that were compared lie within 1 meV per magnetic atom of each other, so in this method the crystal would order only below about 10 K, if at all, unless other pairs of spins couple more strongly.", "The crystal's structure is within 0.1 Å of space group R-3m.", "The crystal's relaxation began in space group R-3m with 20 atoms in the primitive cell, and didn't keep that symmetry.", "Through its 6 F, Na shares a face with 1 Co, and corners with 3 Co. Through its 6 F, Co1 shares corners with 6 Na. Through its 6 F, Co2 shares faces with 2 Na. That count leaves out Cs.", "The magnetic order is undecided, since the lowest states are too close to rank with confidence.", "Occupations of the d shells' natural orbitals, out of 1 for each spin, with U = 2.3 eV on Co: Co1, majority 1.00 × 3, 0.99 × 2 and minority 1.00, 0.27, 0.24, 0.11, 0.10; Co2, majority 1.00 × 3, 0.99 × 2 and minority 1.00, 0.29, 0.25, 0.11, 0.10.", "The electrons with a U may settle in several states, and this is the lowest that a search found in this cell. The orbitals with a U have less symmetry than the starting structure, and the atoms were free to follow.", "The band gap is indirect, from the zone-boundary point k = (0, 0, 0.5) to the zone-boundary point k = (1, 0, 0). Both edges of the gap belong to the minority spin. The least direct gap within one spin lies at the zone-boundary point k = (1, 0, 0). Here k is in the reciprocal axes of the conventional cell."]}, "run_times": {"relaxation_and_ground_state": ["r²SCAN+U single point, 14 runs (20 atoms): from 8 s (32 k-points, light settings) to 32 s (30 k-points, spin-polarised, light settings) on 4 vCPUs (AMD EPYC), summing to 5.0 min.", "r²SCAN+U single point, 13 runs (spin-polarised, light settings): from 16 s (20 atoms, 108 k-points) to 40 s (40 atoms, 49 k-points) on 16 vCPUs (AMD EPYC), summing to 4.9 min.", "r²SCAN+U search for the lowest filling of the orbitals, 3 runs (20 atoms, spin-polarised, light settings): from 22 s (15 k-points) to 14 min (16 k-points) on 4 vCPUs (AMD EPYC), summing to 18 min.", "r²SCAN+U relaxation (20 atoms, 32 k-points, 5 steps): 26 s on 4 vCPUs (AMD EPYC).", "r²SCAN+U relaxation, 12 runs: from 11 s (20 atoms, 30 k-points, 6 steps) to 2.0 min (40 atoms, 72 k-points, spin-polarised, 2 steps) on 16 vCPUs (AMD EPYC), summing to 7.8 min.", "r²SCAN+U single point with band energies, 2 runs (20 atoms, 108 k-points, spin-polarised): 24 s (bands at 32 k-points) and 32 s (bands at 78 k-points) on 16 vCPUs (AMD EPYC).", "Together these used 5.2 vCPU-hours."]}}